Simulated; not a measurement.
{"formula": "MgBeO2", "space_group": "Pna2_1", "property": "Pockels effect", "method": {"name": "r²SCAN perturbation theory for χ⁽²⁾, the Raman tensors, the Born charges and the vibrations at Γ, in a clamped cell at 0 K and at low optical frequency", "program": "The DFT code, with our own scripts for combining those by Veithen, Gonze and Ghosez's formula", "known_error": "In our tests on ten bulk crystals with gaps over 1.5 eV in r²SCAN, a main entry was typically 16% from the measured one and 0.6 to 1.3 times it, but three or four times off against films of AlN and GaN, and other entries were rougher."}, "notes": ["r is in Voigt's notation, with x, y and z along a, b and c. Symmetry gives the entries that aren't listed, and all change sign in the inverted crystal.", "Each largest value is over all polarisations of the light and directions of the field. The field's sense, which isn't given, is the one that makes r positive, and its parts' signs follow that.", "A field E changes the refractive index n by −n³rE/2.", "The remaining notes are on the crystal's structure and ground state.", "The gap in r²SCAN is typically 20 to 30% too narrow, by our tests."], "structure": {"cell": {"a": 5.135, "b": 6.017, "c": 4.679}, "sites": [["Mg", "4a", 0.099, 0.1213, 0], ["Be", "4a", 0.0703, 0.6247, 0.0152], ["O", "4a", 0.0468, 0.5982, 0.3634], ["O", "4a", 0.1083, 0.1504, 0.4261]], "relaxed_in": "r²SCAN", "starting_structure": "a calculated one from the Alexandria database"}, "values": {"largest_r_pm_per_V": 2.24, "largest_n3r_pm_per_V": 11.1, "largest_n3r_over_the_permittivity_along_the_field_pm_per_V": 1.42, "of_the_largest_r": {"light_polarised": "along c", "field": "along c", "electrons_part_pm_per_V": 0.46, "ions_part_pm_per_V": 1.78, "clamped_permittivity_along_the_field": 7.82, "vibrations_that_give_most": [{"frequency_cm-1": 370, "part_pm_per_V": 1.08, "kinetic_energy": "60% on Mg and 34% on O"}, {"frequency_cm-1": 719, "part_pm_per_V": 0.39, "kinetic_energy": "71% on Be and 29% on O"}, {"frequency_cm-1": 705, "part_pm_per_V": 0.2, "kinetic_energy": "92% on Be"}]}, "r_pm_per_V": {"r33": 2.24, "r51": -0.98, "r13": -0.96, "r23": -0.95, "r42": -0.65}, "electrons_parts_pm_per_V": {"r33": 0.46, "r51": -0.22, "r13": -0.22, "r23": -0.07, "r42": -0.07}, "ions_parts_pm_per_V": {"r33": 1.78, "r51": -0.76, "r13": -0.74, "r23": -0.88, "r42": -0.58}, "refractive_indices_for_light_polarised": {"along a": 1.697, "along b": 1.694, "along c": 1.706}}, "ground_state": {"method": "r²SCAN", "program": "dft", "energy_above_hull_meV_per_atom": 103, "magnetic_order": "none"}, "notes_on_the_results": {"notes": ["The electrons' response keeps r²SCAN's own gap, which is about 5.6 eV on its k-mesh, though a mesh can miss the band edges. The cell is clamped, as above its acoustic resonances, so the part that a piezoelectric strain adds is left out.", "The product n³r is largest for about the same light and field as r.", "The ratio of n³r to the clamped permittivity along the field is largest for about the same light and field as r."]}, "run_times": {"this_property": ["r²SCAN DFPT Raman tensors and χ⁽²⁾ with their ground state (16 atoms, 36 k-points, 100-point k-mesh for the density and further k-points of its own for the field's response): 50 s on 16 vCPUs (AMD EPYC).", "r²SCAN DFPT Γ-point phonons, permittivity and Born charges with their ground state (16 atoms, 72 k-points, further k-points of its own for the field's response): 23 s on 16 vCPUs (AMD EPYC).", "Together these used 19 vCPU-minutes."]}}